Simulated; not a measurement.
{"formula": "Sr3Pd3Zn", "space_group": "Cmcm", "property": "electric field gradients and quadrupole couplings", "method": {"name": "r²SCAN", "program": "our DFT code", "known_error": "In our tests on 74 crystals, 83 quadrupole couplings of various elements lay typically 10% from the measured ones, and within 25% four times in five, though small ones can be far off."}, "notes": ["The gradients are for atoms at rest. Vzz is the tensor's principal value of largest size. A coupling is the size of eQVzz/h, for the isotope's tabulated quadrupole moment Q (Stone, IAEA, INDC(NDS)-0833, 2021). A site's number counts its element's sites in the structure's order."], "caution": "Some of these results are doubtful; see the notes after them.", "values": {"sites": {"Sr1": {"Vzz_1e21_V_per_m2": -2.03, "asymmetry": 0.77, "isotope": "87Sr", "quadrupole_coupling_size_MHz": 14.9, "highest_NQR_line_MHz": 2.37}, "Sr2": {"Vzz_1e21_V_per_m2": 5.81, "asymmetry": 0.46, "isotope": "87Sr", "quadrupole_coupling_size_MHz": 42.8, "highest_NQR_line_MHz": 7.02}, "Pd1": {"Vzz_1e21_V_per_m2": -10.2, "asymmetry": 0.94, "isotope": "105Pd", "quadrupole_coupling_size_MHz": 163, "highest_NQR_line_MHz": 43.6}, "Pd2": {"Vzz_1e21_V_per_m2": 9.96, "asymmetry": 0.98, "isotope": "105Pd", "quadrupole_coupling_size_MHz": 159, "highest_NQR_line_MHz": 42.2}, "Zn": {"Vzz_1e21_V_per_m2": 7.96, "asymmetry": 0.71, "Vzz_axis": "at 90° to its shortest bond (to Pd)", "isotope": "67Zn", "quadrupole_coupling_size_MHz": 23.5, "highest_NQR_line_MHz": 6.52}}}, "structure": {"cell": {"a": 4.373, "b": 11.117, "c": 14.421}, "sites": [["Sr", "4c", 0, 0.0061, 0.25], ["Sr", "8f", 0, 0.2848, 0.1045], ["Pd", "4c", 0, 0.7028, 0.25], ["Pd", "8f", 0, 0.4289, 0.5824], ["Zn", "4a", 0, 0, 0]], "relaxed_in": "r²SCAN", "starting_structure": "a guess, made by putting other elements into another crystal's structure, and relaxing or resizing it with learned potentials"}, "ground_state": {"method": "r²SCAN", "program": "our DFT code", "energy_above_hull_meV_per_atom": 0, "magnetic_order": "none"}, "notes_on_the_results": {"notes": ["The gradient at Pd1 and Pd2 is what is left of large parts that cancel. In our repeats of gradients over 0.3 × 10²¹ V/m² that passed our other checks, our DFT code's and VASP's sizes differed by over a quarter at 3 of 36 sites of Pd and 12 of 55 of Pt.", "At Sr1, Sr2, Pd1 and Pd2, a coarser mesh of k-points may change the gradient by up to a quarter, or by 0.04 × 10²¹ V/m² where it is small.", "Where the asymmetry is near 1, Vzz's sign and axis say little.", "The remaining notes are on the crystal's structure and ground state.", "Learned potentials relaxed some other structures of this formula and put them higher, and DFT didn't calculate them, so one may still be lower."]}, "run_times": {"this_property": ["Our DFT code, r²SCAN single point with electric field gradients, 2 runs (14 atoms): 13 s (288 k-points) and 23 s (576 k-points) on 16 vCPUs (AMD EPYC)."]}}